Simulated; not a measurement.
{"formula": "AuGeAs", "space_group": "C2", "property": "point defect", "of": {"defect": "Sn on As's site"}, "method": {"name": "r²SCAN supercell at one k-point, searched from several starting structures in PBEsol, corrected for its size, and set against HSE06's band edges", "program": "VASP 6.6.1, with our DFT code for the band edges and the permittivity, and pydefect 0.10.1 for the correction", "known_error": "Twenty-four acceptors' levels were 0.26 eV from measured ones on average, and mostly too deep; formation energies were 0.5 eV off for Schottky and Frenkel pairs, nearly all in halides, and a like calculation of neutral oxygen vacancies was 0.8 eV off."}, "notes": ["Charges from +1 to −3 were calculated, in a supercell of 48 atoms whose images lie 9.8 Å apart. There, at one mean-value k-point, away from Γ, VASP relaxed 15 defect structures with PBEsol, and then, with r²SCAN, the best at each charge that the defect held. A relaxation stops, often at its first step in the second functional, once it is predicted to gain under 4 meV more in the first or 8 meV in the second, and that gain is counted. One that runs out of steps may have up to 50 meV left. The size correction (after Kumagai and Oba) uses a static permittivity of 16 to 35 by axis.", "Only the nearest neighbours are listed, so longer bonds may be left out."], "caution": "The crystal's structure or ground state is in some doubt; see the notes after the results.", "structure": {"cell": {"a": 7.51, "b": 6.267, "c": 6.338, "beta": 118.85}, "sites": [["Au", "4c", 0.2486, 0, 0.2468], ["Ge", "4c", 0.1858, 0.3693, 0.0791], ["As", "4c", 0.1853, 0.1255, 0.5851]], "relaxed_in": "r²SCAN", "starting_structure": "a calculated one from the Materials Project"}, "values": {"host_band_gap_eV": 0.45, "stable_charges": [0, -1], "transition_levels": [{"charges": "0/-1", "above_valence_band_eV": 0.0, "below_conduction_band_eV": 0.45, "kind": "shallow acceptor"}], "formation_energy_with_fermi_level_at_valence_band_top_eV": {"0": 0.84, "-1": 0.85}, "formation_energy_with_fermi_level_in_mid_gap_eV": 0.62, "growth_for_these_energies": {"favours_the_defect": "most", "chemical_potentials_from_elements_at_0_K_eV": {"Sn": -0.1, "As": -0.12}, "in_equilibrium_with": ["elemental Ge", "solid AuSn from the Materials Project"]}}, "ground_state": {"method": "r²SCAN", "program": "our DFT code", "energy_above_hull_meV_per_atom": 36, "magnetic_order": "none"}, "notes_on_the_results": {"notes": ["Aligned by the mean electrostatic potential, HSE06's valence-band top lies 0.10 eV below r²SCAN's, and its conduction-band bottom 0.10 eV above r²SCAN's, whose gap is 0.26 eV with the supercell's settings. These values leave out spin–orbit coupling, which hardly changes the ground state's gap. Unless it is said below, a deep level stays put while those edges move, so its depth changes by that edge's shift.", "The level (0/−1) is shallow: no deeper state of its hole was found by a search that began in PBEsol, and a hydrogen-like model with a calculated band mass of 0.21 free-electron masses binds it by under 0.01 eV.", "At a charge of −1, it has 1 Ge at 2.58 Å, 2 Au at 2.63 Å and 1 As at 2.66 Å, where As had 1 As at 2.45 Å, 1 Ge at 2.46 Å and 2 Au at 2.53 Å.", "The remaining notes are on the crystal's structure and ground state.", "The crystal lies 36 meV per atom above another structure of this formula, one from our own calculations in space group Cc.", "In r²SCAN, a gap as narrow as this crystal's is often half the real one, or less."]}, "run_times": {"this_property": ["Our DFT code, r²SCAN single point (6 atoms, 75 k-points): 8 s on 4 vCPUs (AMD EPYC).", "Our DFT code, HSE06 single point with band energies, 4 runs (6 atoms, 147 k-points): from 3.0 min (bands at 9 k-points) to 5.5 min (bands at 17 k-points) on 16 vCPUs (AMD EPYC), summing to 18 min.", "Our DFT code, r²SCAN single point with band energies (6 atoms, 144 k-points, bands at 4 k-points): 12 s on 4 vCPUs (AMD EPYC).", "Our DFT code, r²SCAN DFPT Γ-point phonons, permittivity and Born charges with their ground state (6 atoms, 300 k-points, 1,690-point k-mesh for the density and further k-points of its own for the field's response): 3.8 min on 16 vCPUs (AMD EPYC).", "pydefect, finite-size charge corrections, 14 runs: 2 s each on 4 vCPUs (AMD EPYC), summing to 28 s.", "Its runs, timed or not, include those on the perfect crystal, and any on an element, but not those behind its hull of competing phases."]}}